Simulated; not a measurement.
{"formula": "Ta4Co5As5", "space_group": "I-4", "property": "point defect", "of": {"defect": "Te on As's site", "site": ["As", "2c", 0, 0.5, 0.25]}, "method": {"name": "DD-RSH-CAM supercell at one k-point, with the atoms held where r²SCAN left them after a search in PBEsol, and corrected for its size", "program": "VASP 6.6.1, with our DFT code for the band gap and the permittivities, and pydefect 0.10.1 for the correction", "known_error": "Seventeen donors' levels were 0.19 eV from measured ones on average, but the six deeper than 0.1 eV were 0.4 off and the worst 1.7."}, "notes": ["The remaining notes are on the crystal's structure and ground state.", "The gap in r²SCAN is typically 20 to 30% too narrow, by our tests."], "caution": "Some of these results are doubtful; see the notes after them.", "structure": {"cell": {"a": 8.854, "c": 5.656}, "sites": [["Ta", "8g", 0.0979, 0.2003, 0.2517], ["Co", "2a", 0, 0, 0], ["Co", "8g", 0.1061, 0.7095, 0.4876], ["As", "2c", 0, 0.5, 0.25], ["As", "8g", 0.0946, 0.2124, 0.7512]], "relaxed_in": "r²SCAN", "starting_structure": "a calculated one from the Open Quantum Materials Database"}, "values": {"stable_charges": null, "transition_levels": null}, "ground_state": {"method": "r²SCAN", "program": "our DFT code", "energy_above_hull_meV_per_atom": 0, "magnetic_order": "none"}, "notes_on_the_results": {"notes": ["Charges from +1 to −1 were calculated, in a supercell of 56 atoms whose images lie 10.5 Å apart. There, at one mean-value k-point, away from Γ, VASP relaxed eleven defect structures with PBEsol, and then, with r²SCAN, the best at each charge that the defect held. A relaxation stops, often at its first step in the second functional, once it is predicted to gain under 4 meV more in the first or 8 meV in the second, and that gain is counted. One that runs out of steps may have up to 50 meV left. The size correction (after Kumagai and Oba) uses a static permittivity of 25. Of two sites it is on the one that is lowest at a charge of +1, by 0.34 eV in PBEsol. Its other charges were started only there, and on another site its levels may differ.", "VASP then ran DD-RSH-CAM on two of the defect's structures and on the perfect cell, with the atoms held. Those are the states that were stable in r²SCAN or might become so, and the hybrid hasn't tested any other charge. The valence-band top is the perfect cell's highest level, moved by r²SCAN's step from its k-point to the true top, and the gap of 1.6 eV is DD-RSH-CAM's by our DFT code. These values leave out spin–orbit coupling, which narrows the ground state's gap by 0.02 eV. DD-RSH-CAM's share of exact exchange falls from 100% at short range to 6% at long range, which is the inverse of the crystal's electronic permittivity, and is half way between at 0.3 Å. Where a band edge is made of d levels whose shell isn't full, DD-RSH-CAM's gap can be far too wide: by 1 to 3 eV in the monoxides from MnO to NiO (Liu et al., 2020, J. Phys.: Condens. Matter 32, 015502). In our tests it is 0.7 eV too wide in TiO₂, whose shell is empty, and in LiCoO₂, whose cobalt has no moment, it is 6.5 eV where HSE06 gives 4.2.", "Its levels in DD-RSH-CAM aren't settled, since not every run finished soundly.", "Counting from the valence-band top, the study from r²SCAN's energies, in HSE06's gap of 1.9 eV, has (+1/0) shallow, about 0.051 eV from the conduction-band bottom by a hydrogen-like model.", "These further numbers aren't settled. DD-RSH-CAM has only a state at a charge of +1, and so no level."]}, "run_times": {"this_property": ["Our DFT code, r²SCAN DFPT permittivity and Born charges with their ground state (14 atoms, 96 k-points, further k-points of its own for the field's response): 16 s on 16 vCPUs (AMD EPYC).", "Our DFT code, RPA@r²SCAN dielectric matrix at one q-point with its ground state (14 atoms, 3 k-points, 925 empty bands, 150 eV screening cutoff): 36 s on 16 vCPUs (Intel Xeon).", "Our DFT code, DD-RSH-CAM single point (14 atoms, 81 k-points): 3.0 min on 16 vCPUs (Intel Xeon).", "Our DFT code, DD-RSH-CAM's screened stand-in single point with band energies (14 atoms, 81 k-points, bands at 7 k-points): 3.3 min on 16 vCPUs (AMD EPYC).", "Our DFT code, r²SCAN single point (14 atoms, 45 k-points): 15 s on 4 vCPUs (AMD EPYC).", "Our DFT code, HSE06 single point with band energies (14 atoms, 81 k-points, bands at 7 k-points): 3.9 min on 16 vCPUs (AMD EPYC).", "Our DFT code, r²SCAN single point with band energies (14 atoms, 5×5×5 k-mesh, bands at 4 k-points): 26 s on 4 vCPUs (AMD EPYC).", "Our DFT code, r²SCAN DFPT Γ-point phonons, permittivity and Born charges with their ground state (14 atoms, 96 k-points, further k-points of its own for the field's response): 77 s on 16 vCPUs (AMD EPYC).", "pydefect, finite-size charge corrections, 11 runs: 2 to 4 s each on 4 vCPUs (AMD EPYC), summing to 34 s.", "Its runs, timed or not, include those on the perfect crystal, and the semilocal search for the defect's structures."]}}